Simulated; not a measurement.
{"material": "amorphous B₆₆K₁₈Si₁₆ oxide", "nominal_atomic_percent": {"B": 27.5, "K": 7.5, "O": 58.33, "Si": 6.67}, "how_its_cells_were_made": "The learned potential PET-MAD-S 1.6 cooled 6 melts of about 100 atoms (starting temperature 3000 to 3400 K) at 83 to 93 K/ps, with its pressure corrected to DFT's, to 45% of their starting temperature, and then to 300 K in a few ps. VASP, in r²SCAN+rVV10 without spin, then relaxed each glass's atoms and volume at 0 K. Springs kept the hot anions from pairing. So fast a quench leaves more disorder than a real glass has, and the composition may really crystallise or unmix.", "caution": "Some of these results are doubtful; see the notes after them.", "cell": "Number 1 of 6. One cell's values scatter about the glass's.", "atoms_in_the_cell": {"B": 28, "K": 8, "O": 60, "Si": 7}, "structure": {"method": "A learned potential's quench, last relaxed in r²SCAN+rVV10 by our DFT code.", "cubic_cell_side_angstrom": 11.056, "positions_angstrom": {"B": [[4.57, 10.09, 0.71], [0.85, 7.33, 6.16], [9.08, 6.49, 8.98], [8.94, 2.78, 1.08], [1.57, 9.64, 9.59], [4.52, 7.02, 7.19], [4.93, 1.89, 10.01], [0.31, 2.97, 0.85], [7.58, 9.12, 0.22], [10.22, 2.5, 3.03], [6.17, 10.82, 10.34], [10.48, 8.68, 8.97], [5.14, 6.24, 2.0], [9.55, 3.62, 5.28], [9.81, 1.71, 6.89], [5.06, 2.25, 2.67], [8.77, 7.1, 0.25], [3.91, 3.77, 9.0], [2.18, 5.62, 5.11], [2.92, 4.07, 6.67], [7.27, 7.61, 2.14], [2.55, 8.59, 7.52], [3.02, 9.35, 2.43], [2.27, 10.37, 6.04], [9.66, 10.92, 3.24], [6.52, 2.76, 0.9], [1.46, 5.05, 1.0], [7.49, 9.69, 3.44]], "K": [[10.07, 5.58, 3.0], [10.14, 10.88, 0.22], [1.38, 6.08, 9.25], [8.9, 3.51, 9.2], [5.22, 10.64, 7.43], [6.85, 4.32, 6.57], [8.07, 7.3, 5.97], [1.96, 1.79, 3.7]], "O": [[6.21, 6.78, 2.6], [1.17, 10.29, 5.25], [8.36, 5.77, 8.18], [8.93, 4.75, 5.09], [8.73, 8.46, 10.91], [6.76, 8.61, 1.15], [2.53, 9.47, 8.66], [2.66, 4.58, 1.4], [8.97, 2.93, 2.41], [10.4, 9.76, 3.49], [5.19, 5.09, 1.24], [0.55, 4.36, 0.29], [7.87, 8.41, 3.24], [1.25, 6.38, 1.38], [0.07, 1.31, 6.9], [1.21, 8.1, 7.22], [0.55, 8.7, 9.79], [1.55, 10.77, 10.37], [3.92, 6.86, 2.19], [6.03, 0.99, 9.8], [2.04, 3.04, 6.53], [3.72, 1.29, 10.51], [7.5, 9.58, 7.47], [9.94, 7.52, 8.52], [4.9, 1.33, 3.71], [3.99, 2.82, 2.09], [5.53, 6.61, 6.62], [9.42, 2.97, 6.58], [3.44, 9.42, 1.12], [0.28, 3.06, 2.28], [1.34, 2.02, 0.4], [7.74, 2.84, 0.36], [6.33, 2.48, 2.22], [8.28, 10.81, 3.23], [3.47, 7.44, 7.82], [3.57, 10.15, 3.41], [1.32, 6.03, 6.11], [8.86, 0.84, 7.35], [3.47, 4.45, 7.86], [7.41, 10.35, 10.68], [3.07, 9.31, 6.36], [10.33, 2.86, 4.42], [10.01, 9.91, 8.58], [1.77, 1.85, 8.83], [5.23, 10.93, 1.58], [10.05, 2.54, 0.3], [2.05, 8.46, 2.77], [6.19, 9.99, 3.89], [9.69, 9.82, 5.98], [3.56, 4.25, 10.23], [9.18, 6.2, 10.38], [8.32, 6.78, 1.48], [3.18, 4.77, 5.51], [4.71, 2.68, 8.81], [2.57, 0.55, 6.59], [2.02, 6.05, 3.85], [5.39, 2.9, 0.07], [10.34, 0.98, 2.94], [0.08, 7.81, 5.14], [5.06, 9.99, 10.5]], "Si": [[5.04, 10.85, 3.2], [2.12, 1.25, 10.31], [4.07, 3.96, 0.8], [10.88, 9.43, 4.98], [1.59, 1.67, 7.25], [8.9, 10.24, 7.38], [2.35, 6.88, 2.5]]}}, "density": {"method": "The volume that VASP's r²SCAN+rVV10 gave after the learned potential's quench.", "known_error": "It was 4% from the measured density (root mean square) in 45 oxide glasses and dense films.", "g_per_cm3": 2.18}, "thermal_conductivity": {"method": "Calculated by the harmonic theory of Allen and Feldman, in r²SCAN+rVV10 without spin, by our plane-wave PAW DFT code. That relaxed the cell's atoms again at its volume, to 0.003 eV/Å, and found its force constants by perturbation theory, at 500 eV and Γ. They were interpolated to 4×4×4 wavevectors, with the long-ranged forces of the Born charges. A mode's diffusivity sums its couplings to the others by the heat flux, and we gave that sum's delta function a Gaussian's standard deviation of 1.7 meV, which is four spacings of the lower half of the modes. The modes have Bose–Einstein statistics, and the structure is frozen at every temperature. Anharmonicity, the long free paths of sound waves, any electrons' heat and a film's interfaces are left out.", "known_error": "It usually reads low, and it failed its check on films. For about 55 bulk oxide glasses at room temperature, it gave a median 0.8 of the measured value, and 0.65 to 1.1 for eight in ten. About a quarter of those were measured as diffusivities, which we multiplied by our own heat capacities. For 19 oxide and nitride films the median was 0.8 too, but that range was 0.5 to 1.6, and it predicted the changes between one laboratory's films no better than assuming none. In–Zn and In–Ga–Zn oxides read 0.45 to 0.75, and no oxide of Hf or Zr could be checked. Other temperatures are nearly unchecked, and the cold values can be much lower still, as Si₃N₄'s was at 100 K.", "cautions": ["Some of these results are doubtful; see the notes after them."], "at_300_k_w_per_m_k": 0.567, "along_x_y_and_z_at_300_k_w_per_m_k": [0.61, 0.606, 0.486], "by_temperature_w_per_m_k": {"100 K": 0.303, "150 K": 0.395, "200 K": 0.465, "250 K": 0.521, "300 K": 0.567, "400 K": 0.639, "500 K": 0.691, "600 K": 0.728}, "notes_on_the_results": {"cautions": ["In this cell, some interpolated modes away from Γ are imaginary, and are left out."]}}, "dielectric_response": {"method": "Perturbation theory in r²SCAN+rVV10 by our DFT code, on a shifted 2×2×2 mesh, with the ions' part from the harmonic modes at Γ. One soft mode can dominate that part in a cell.", "known_error": "These weren't themselves checked against measurements. In 356 oxide cells both constants were a median 2% above those of a method in VASP, whose static constant erred by about 25% against measured oxides. That one was 1.6 to 1.8 times too high for five of nine films with much La or Zr, and only 0.4 to 0.6 of the four highest measured constants, those of Nb₂O₅, SrTa₂O₆, LaLuO₃ and a bismuth borate.", "electronic_dielectric_constant": 2.23, "static_dielectric_constant": 6.21, "mean_born_charges_e": {"B": 2.16, "K": 1.2, "O": -1.54, "Si": 3.23}}, "notes_on_the_results": {"caution": ["In this cell, as last relaxed in r²SCAN+rVV10 by our DFT code, boron has only two neighbours within 2 Å at 1 of 28 sites. The learned potential's fast quench often leaves such atoms, which a real glass needn't have. In r²SCAN+rVV10, cells with them typically have a harmonic mode at 1,800 to 2,100 cm⁻¹, which cells without them lack."]}, "run_times": ["r²SCAN+rVV10 relaxation, perturbation theory with a field and Allen–Feldman sums in our DFT code (103 atoms): 385 s on 16 vCPUs (AMD EPYC)."]}